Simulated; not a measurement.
{"formula": "Ca12MgPd5", "space_group": "Immm", "property": "relaxed structure and formation energy", "method": {"name": "r²SCAN", "program": "dft", "known_error": "On alloys and other crystals with few anions or none in our tests, it missed measured formation enthalpies by 0.05 eV per atom and volumes by 1.5% on average. Its competing phases and elements may have used any of our builds. Put on one zero, their energies agreed within 0.13 meV per atom in nine of ten, but about one magnetic run in fifty ended in another state."}, "notes": ["A learned potential took the relaxation's first steps, and DFT finished it. No distortion of lower symmetry was looked for, except any that an order of spins or orbitals brings, so the crystal may be unstable against one.", "The hull is built from a list of measured and predicted phases of these elements, in the same method. Most of those were relaxed by a learned potential and then loosely by DFT, which in a few left the potential's cell as it was.", "In our tests the cohesive energies of 22 transition metals missed by 0.4 eV per atom on average, and a compound carries its elements' errors in proportion.", "The states at the Fermi level are averaged over about 0.1 eV.", "A label such as Ca1 counts that element's sites, in the structure's order.", "The formation energy is relative to fcc Ca, hcp Mg and fcc Pd (ferromagnetic in r²SCAN, unlike the real metal; the moments lower that metal by about 10 meV per Pd atom).", "Our list of phases has no other structure of this formula, so none was compared."], "values": {"formation_energy_eV_per_atom": -0.431, "energy_above_hull_meV_per_atom": 48, "cohesive_energy_eV_per_atom": 3.05, "band_gap_eV": 0.0, "states_at_fermi_level_per_eV_per_atom": 0.66, "unenhanced_sommerfeld_coefficient_mJ_per_K2_per_mol_of_atoms": 1.56, "density_g_per_cm3": 3.23, "volume_Å3_per_atom": 29.58, "magnetic_order": "none", "dimensions_of_bonding": 3, "is_polar": false, "nearest_neighbours_Å": {"Pd–Pd": 2.79, "Ca–Pd": 2.85, "Ca–Mg": 3.52}, "neighbours": {"Ca1": "3 Pd (1 at 2.85, 1 at 3.14 and 1 at 3.50 Å), 1 Mg at 3.52 Å and 9 Ca at 3.65 to 3.89 Å", "Ca2": "3 Pd (1 at 2.90 and 2 at 3.07 Å), 8 Ca at 3.46 to 3.86 Å and 1 Mg at 3.58 Å", "Ca3": "4 Pd (2 at 3.05, 1 at 3.12 and 1 at 3.25 Å), 7 Ca at 3.46 to 3.89 Å and 1 Mg at 3.87 Å", "Mg": "12 Ca (4 at 3.52, 4 at 3.58 and 4 at 3.87 Å) [icosahedron]", "Pd1": "8 Ca (4 at 3.14 and 4 at 3.25 Å) and 2 Pd at 3.19 Å", "Pd2": "8 Ca (2 at 2.85, 4 at 3.07 and 2 at 3.12 Å) and 1 Pd at 3.19 Å", "Pd3": "1 Pd at 2.79 Å and 8 Ca (2 at 2.90, 4 at 3.05 and 2 at 3.50 Å)"}, "lowest_mixture_of_other_formulas": [{"formula": "Ca5Pd2", "space_group": "C2/c", "share_of_atoms": 0.875, "formation_energy_eV_per_atom": -0.484, "structure_is_from": "the Materials Project"}, {"formula": "CaMgPd", "space_group": "Pnma", "share_of_atoms": 0.083, "formation_energy_eV_per_atom": -0.6, "structure_is_from": "the Materials Project"}, {"formula": "CaMg2", "space_group": "P6_3/mmc", "share_of_atoms": 0.042, "formation_energy_eV_per_atom": -0.131, "structure_is_from": "the Materials Project"}], "energy_above_that_mixture_meV_per_atom": 48}, "structure": {"cell": {"a": 9.674, "b": 9.998, "c": 11.011}, "sites": [["Ca", "8l", 0, 0.1876, 0.2708], ["Ca", "8m", 0.3209, 0, 0.1623], ["Ca", "8n", 0.2153, 0.3268, 0], ["Mg", "2a", 0, 0, 0], ["Pd", "2c", 0.5, 0.5, 0], ["Pd", "4h", 0, 0.3194, 0.5], ["Pd", "4j", 0.5, 0, 0.3731]], "relaxed_in": "r²SCAN", "before_relaxation": {"source": "a calculated one from the Alexandria database", "space_group": "Immm", "cell": {"a": 9.651, "b": 9.931, "c": 11.099}, "sites": [["Ca", "8l", 0, 0.1893, 0.2701], ["Ca", "8m", 0.3171, 0, 0.1642], ["Ca", "8n", 0.216, 0.3251, 0], ["Mg", "2a", 0, 0, 0], ["Pd", "2c", 0.5, 0.5, 0], ["Pd", "4h", 0, 0.3275, 0.5], ["Pd", "4j", 0.5, 0, 0.3722]]}}, "notes_on_the_results": {"notes": ["No moments survive from a start with parallel spins. The first, coarse run had moments, which died in the relaxation."]}, "run_times": {"relaxation_and_ground_state": ["The learned potential PET-MAD, first guess at the structure, which DFT may not use (18 atoms): 14 s on 4 vCPUs (AMD EPYC).", "r²SCAN single point, 2 runs (18 atoms): 35 s (72 k-points, light settings) and 81 s (16 k-points, spin-polarised) on 4 vCPUs (Intel Xeon).", "r²SCAN single point, 2 runs (18 atoms): 24 s (72 k-points, spin-polarised, light settings) and 26 s (192 k-points) on 16 vCPUs (Intel Xeon).", "r²SCAN relaxation, 2 runs (18 atoms, 72 k-points, spin-polarised, 4 steps): 35 to 67 s each on 16 vCPUs (Intel Xeon).", "r²SCAN single point with band energies (18 atoms, 96 k-points, bands at 90 k-points): 50 s on 16 vCPUs (Intel Xeon).", "Together these used 63 vCPU-minutes."]}}